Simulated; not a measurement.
{"material": "amorphous SiO₂/largely crystalline HfO₂ with an oxide layer of 75% V and 25% Ta", "family": "dipole layers between amorphous silica and largely crystalline hafnia", "design": {"dopant": "Ta", "codopant": "V", "share": 75}, "added_cations_1e14_per_cm2": {"Ta": 1.81, "V": 5.44}, "method": "Learned potentials made this structure. NEP89 quenched the two films, and PET-MAD relaxed them, and then, with every mass set to 25 u, melted the middle of the stack at 5000 K, held it at 3200 K for 4.5 ps, cooled it to 1400 K in 9 ps and then to 100 K, and relaxed it. r²SCAN in our DFT code at 500 eV (PAW, Γ point, dipole correction) then relaxed it for up to 12 steps, towards 0.12 eV/Å. Atoms tagged 0 stayed where the potentials put them, and those tagged 2 moved as one body. The undoped stacks' and crystalline oxides' values were calculated beforehand in our DFT code, with the same PAW files. A threshold shift is the vacuum step of a blank, which is the same stack with a layer of HfO₂, less this stack's.", "check_against_measurements": {"summary": "This method missed its check against measured shifts twice. At first, against the stack with no layer, only three of La, Al, Y, Mg and Sc had the right sign, where four were asked. The blank was brought in after that, and Ti, Ta, Sr and three lanthanides were tried, the last with Y standing in for them in the melt. Differences between layers were then 0.32 V off (root mean square), where 0.25 was allowed and predicting no change gives 0.44. Against the blank, ten of the 11 shifts were too negative, and two of the three measured as positive weren't reproduced. The most negative shift was about twice the largest reported for it, and for the four new elements with negative measured shifts, differences were no better than predicting none. So the check supports a large change's direction, and not its size. Most measured doses are unknown, and two values are inferred from abstracts. The other elements, and the gap, thickness and energy, are unchecked.", "properties": {"threshold shift": {"bar": "missed, with differences between layers 0.32 V off, where 0.25 was allowed and predicting no change gives 0.44, and two of three measured positive shifts not reproduced", "least_change_taken_as_resolved": "0.75 V"}}}, "limits": "There is no silicon channel, gate metal or fixed charge, and the layer was put at the interface by hand. The potentials have no explicit long-range electrostatics. PET-MAD's energies favour large dipoles more than r²SCAN's do, so it probably exaggerates differences between layers. The slab's free faces can set its gap. The melt's height is fixed by an assumed volume for each oxide, which the added thickness mostly repeats.", "zero_of_the_shifts": "The blank only adds HfO₂ to HfO₂, which should shift nothing, yet its vacuum step lies 0.26 ± 0.05 V from that of the stack with no layer, for an unknown cause. So the zero of these shifts is unsure by about that much, and those from the blank were mostly more negative than the measured ones.", "cells": 124, "threshold_shift_V": {"mean": -0.383, "standard_error": 0.068}, "added_thickness_angstrom": {"mean": 3.594, "standard_error": 0.025}, "slab_gap_r2SCAN_plus_HSE06_opening_eV": {"mean": 3.14, "standard_error": 0.045}, "energy_per_cation_from_crystalline_oxide_eV": {"mean": -0.123, "standard_error": 0.033}, "single_cells_shifts_V": [0.05, 0.19, -0.11, -1.59, -0.68, 0.43, -0.57, -1.32, -0.18, -1.1, 0.64, -0.04, -2.0, 0.01, -0.59, -1.44, -2.14, -0.31, 0.81, -0.25, -0.15, -0.85, 0.24, 1.02, -0.59, -0.39, -0.79, -0.54, 0.52, 0.45, -0.72, -1.01, -1.02, -1.14, -0.15, -0.24, -0.27, -1.26, -0.07, 0.25, -0.2, 0.26, -0.15, -1.08, -0.06, 0.77, -0.2, 0.2, -0.81, -0.46, 0.33, -0.34, 0.23, -1.66, -0.51, 0.75, -0.15, -0.4, 0.1, -1.16, -0.39, -0.73, 1.03, -0.41, -0.26, -0.47, -3.46, -0.87, 0.33, -1.5, -0.98, -0.9, -0.19, 0.8, -1.85, -0.82, -2.72, 0.97, -0.23, -0.27, -0.48, -0.3, 0.26, -0.1, -0.31, -0.27, 0.16, -0.85, -0.18, 0.98, -0.29, 0.93, -0.7, 0.19, 0.02, -0.34, -1.43, -1.03, -0.1, -0.14, -0.83, -0.72, 0.52, -0.84, -0.96, -1.49, -0.85, -0.22, -1.16, -0.45, 0.32, -1.66, -0.08, 0.39, 0.03, -0.65, -0.57, 0.47, 0.61, -0.17, 0.12, 0.55, -0.39, -1.08], "report": "Means over 124 cells, each ± its standard error. Of its oxygens, 16% also bind Si and 57% Hf. Its depths have a standard deviation of 1.9 Å.\nV: effective coordination number 3.8, with V–O bonds of 1.72 Å. Of its oxygens, 18% also bind Si and 53% Hf. Its depths have a standard deviation of 1.9 Å.\nAgainst the stack with no layer, Si–O–Si bridges change by +0.6 ± 0.2 a cell, and oxygens on just one Si by −1.2 ± 0.4. Against the blank, whose HfO₂ itself opens about two bridges, they change by +2.7 ± 0.2 and −5.3 ± 0.4.\nThickness added to the stack with no layer: +3.59 ± 0.02 Å. The melt was held 3.34 Å taller, by an assumed 46.0 Å³ for each added cation with its oxygen, so this thickness mostly repeats an input.\nGap of the whole slab: 3.14 ± 0.05 eV, against 5.09 in the blank. It is r²SCAN's mean of 1.95 eV, plus the 1.19 eV that HSE06 adds in 4 of the cells.\nIn r²SCAN the highest filled state lies 95% on O, with 51% in the two unmelted outer layers. In r²SCAN the lowest empty state lies 71% on V, 26% on O, with 0% in the two unmelted outer layers. A state's shares are as our DFT code divides it among the atoms, and another division would give other shares.\nEnergy to take in a cation from Ta₂O₅ (space group 15, relaxed in r²SCAN in VASP) and V₂O₅ (space group 59, relaxed in r²SCAN in VASP): −0.12 ± 0.03 eV. It includes what the fast quench leaves in the glass.\nr²SCAN's root mean square force on the melted atoms was 0.20 eV/Å before it relaxed them. The largest force left in a cell has a median of 0.10 eV/Å, and is at most 1.69.", "run_times": ["melt and quench of 2 cells with the learned potential PET-MAD, 64 runs (172 atoms): 4,335 to 5,712 s each on 4 vCPUs (AMD EPYC).", "r²SCAN relaxation in our DFT code, 128 runs (172 atoms): 114 to 1,247 s each on 16 vCPUs (AMD EPYC, Intel Xeon).", "HSE06 single point in our DFT code, 4 runs (172 atoms): 740 to 2,369 s each on 16 vCPUs (AMD EPYC, Intel Xeon)."]}